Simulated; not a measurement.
{"formula": "SrCaMg2Ag4", "space_group": "R-3m", "property": "Bader charges", "method": {"name": "r²SCAN, with Bader's analysis of the density", "program": "our DFT code", "known_error": "In our tests on over 100 crystals, our DFT code's and VASP's mean charges of an element differed by 0.01 e in the median, and by about 0.3 e at most, in perchlorates, where our DFT code's match a calculation with all the electrons."}, "notes": ["A Bader charge is not an oxidation state: in a salt it's usually smaller, and in an alloy it also counts how the atoms share the space.", "Our own script averages the atoms' charges, and gives any maximum of the density on a bond between two like atoms of a non-metal or metalloid to those atoms.", "Electrons between the atoms, as in an electride, count as an atom's unless the density has a maximum there."], "structure": {"cell": {"a": 4.746, "c": 30.392}, "sites": [["Sr", "3a", 0, 0, 0], ["Ca", "3b", 0, 0, 0.5], ["Mg", "6c", 0, 0, 0.2444], ["Ag", "6c", 0, 0, 0.1066], ["Ag", "6c", 0, 0, 0.4013]], "relaxed_in": "r²SCAN", "starting_structure": "a calculated one from the Alexandria database"}, "values": {"mean_charges_e": {"Sr": 1.37, "Ca": 1.39, "Mg": 1.38, "Ag": -1.38}, "mean_basin_volumes_Å3": {"Sr": 22.1, "Ca": 15.6, "Mg": 9.4, "Ag": 35.3}}, "ground_state": {"method": "r²SCAN", "program": "our DFT code", "energy_above_hull_meV_per_atom": 35, "magnetic_order": "none"}, "run_times": {"this_property": ["Our DFT code, r²SCAN single point with Bader charges (8 atoms, 512 k-points): 27 s on 4 vCPUs (AMD EPYC)."]}}